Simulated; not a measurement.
{"material": "amorphous SiO₂/largely crystalline HfO₂ with an oxide layer of 50% Ba and 50% Nb", "family": "dipole layers between amorphous silica and largely crystalline hafnia", "design": {"dopant": "Ba", "codopant": "Nb", "share": 50}, "added_cations_1e14_per_cm2": {"Ba": 3.63, "Nb": 3.63}, "method": "Learned potentials made this structure. NEP89 quenched the two films, and PET-MAD relaxed them, and then, with every mass set to 25 u, melted the middle of the stack at 5000 K, held it at 3200 K for 4.5 ps, cooled it to 1400 K in 9 ps and then to 100 K, and relaxed it. r²SCAN at 500 eV (PAW, Γ point, dipole correction) then relaxed it for up to 12 steps, towards 0.12 eV/Å. Atoms tagged 0 stayed where the potentials put them, and those tagged 2 moved as one body. The undoped stacks' and crystalline oxides' values were calculated beforehand in the DFT code, with the same PAW files. A threshold shift is the vacuum step of a blank, which is the same stack with a layer of HfO₂, less this stack's.", "check_against_measurements": "This method missed its check: for six elements, differences between mean shifts were 0.32 V off, where 0.25 was allowed and predicting no change gives 0.44. That supports a large change's direction, and not its size. The other quantities are unchecked. No measured shift was compared for Ba. No measured shift was compared for Nb.", "limits": "There is no silicon channel, gate metal or fixed charge, and the layer was put at the interface by hand. The potentials have no explicit long-range electrostatics. PET-MAD's energies favour large dipoles more than r²SCAN's do, so it probably exaggerates differences between layers. The slab's free faces can set its gap. The melt's height is fixed by an assumed volume for each oxide, which the added thickness mostly repeats.", "note": "This is one small glass. Its step scatters from glass to glass by 0.6 to 1.2 V, depending on the layer, so only the mean of many is a prediction. A state's shares are as the DFT code divides it among the atoms, and another division would give other shares.", "zero_of_the_shifts": "The blank only adds HfO₂ to HfO₂, which should shift nothing, yet its vacuum step lies 0.26 ± 0.05 V from that of the stack with no layer, for an unknown cause. So the zero of these shifts is unsure by about that much, and those from the blank were mostly more negative than the measured ones.", "threshold_shift_of_all_cells_V": {"mean": -0.804, "standard_error": 0.074, "cells": 128, "mean_from_the_stack_with_no_layer": -0.539}, "r2SCAN": {"vacuum_step_hafnia_less_silica_eV": -0.814, "slab_gap_eV": 3.264, "highest_filled_state_shares": {"O": 0.95, "Si": 0.0, "Hf": 0.05, "Ba": 0.0, "Nb": 0.0}, "lowest_empty_state_shares": {"O": 0.35, "Si": 0.0, "Hf": 0.09, "Ba": 0.0, "Nb": 0.55}, "threshold_shift_V": -0.977, "largest_force_left_eV_per_angstrom": 0.111, "dopants": {"Ba": {"effective_coordination_number": 6.28, "oxygen_bond_angstrom": 2.75, "share_of_its_oxygens_on_Si": 0.41, "share_of_its_oxygens_on_Hf": 0.59}, "Nb": {"effective_coordination_number": 4.85, "oxygen_bond_angstrom": 1.931, "share_of_its_oxygens_on_Si": 0.1, "share_of_its_oxygens_on_Hf": 0.8}}, "Si_O_Si_bridges": 45, "oxygens_on_one_Si": 7, "O_O_bonds": 0}, "structure_from_the_learned_potentials": {"cell_angstrom": [10.5, 10.5, 30.0], "elements": "O O Si O Si O Si O O O O Si O Si O O Si O O O O O O Si O O O O Si O O O Si Si Si O O Si O O Si O Si O O Si Si O O Si O Si Si O Si Si O O O O O O O O O O O Si O O Si Si Hf O O Hf O Hf Hf O O O O O O Hf O Hf O O O O O Hf Hf O Hf Hf O O Hf Hf O O Hf Hf Hf O O Hf O Hf O O O O O O Hf Hf O O O Hf O Hf O O O O O O O O O O O O Hf O O O Hf Hf O O O Ba O Ba O O Nb Ba O Nb O Ba O O Nb O O O O Nb", "tags": "1110001100010010101011111100111101111010010011000101000010111001101101012222221122122222112122221221112112112121112222121212112111211111211211211111111111111111111111", "positions_angstrom": [[6.992, 2.672, 10.59], [3.266, 5.697, 9.967], [0.431, 6.223, 10.959], [10.055, 2.446, 9.158], [4.059, 4.326, 6.207], [10.076, 6.903, 7.999], [3.165, 5.913, 11.587], [9.604, 0.773, 13.051], [9.13, 8.247, 6.121], [6.52, 6.773, 7.962], [8.006, 0.011, 6.053], [4.238, 8.697, 10.857], [5.602, 4.932, 6.142], [1.937, 6.441, 5.9], [0.964, 7.412, 9.971], [5.473, 0.71, 6.79], [6.196, 5.639, 12.171], [7.048, 4.171, 8.194], [7.113, 7.012, 12.426], [9.766, 10.467, 7.906], [9.275, 0.376, 10.374], [5.493, 8.061, 10.017], [3.372, 9.685, 9.83], [3.593, 0.788, 9.66], [4.801, 3.579, 9.619], [9.617, 6.635, 11.816], [3.003, 5.303, 5.362], [2.064, 6.485, 7.525], [8.746, 0.087, 11.866], [6.452, 4.731, 13.484], [2.014, 3.434, 9.364], [4.656, 6.023, 12.293], [3.913, 1.186, 6.634], [8.369, 7.616, 11.558], [6.396, 3.89, 9.693], [4.668, 9.505, 12.184], [1.557, 5.927, 12.079], [9.46, 9.825, 6.416], [6.634, 5.174, 10.685], [7.665, 1.368, 8.247], [1.809, 9.397, 6.157], [8.074, 7.783, 9.982], [6.841, 5.403, 7.139], [6.835, 9.361, 8.166], [8.806, 9.001, 12.247], [0.515, 3.424, 9.98], [6.793, 7.977, 9.021], [0.389, 10.054, 5.632], [3.007, 0.001, 5.924], [6.111, 1.474, 11.293], [3.948, 2.685, 5.915], [3.387, 4.288, 9.23], [1.074, 7.456, 8.36], [0.328, 6.162, 5.595], [9.141, 1.09, 8.922], [9.542, 6.713, 6.473], [5.161, 0.984, 10.067], [3.537, 4.511, 7.688], [7.168, 0.359, 11.759], [5.402, 1.892, 12.705], [10.485, 4.944, 10.057], [3.166, 1.264, 8.079], [1.465, 8.93, 7.72], [0.713, 2.893, 11.509], [3.147, 7.653, 11.461], [2.218, 7.992, 5.395], [3.162, 4.052, 11.92], [5.513, 1.39, 14.278], [8.254, 5.712, 6.359], [2.801, 1.463, 10.957], [6.946, 0.243, 7.296], [2.304, 2.706, 11.962], [9.838, 8.786, 24.201], [2.834, 2.289, 22.632], [8.083, 4.693, 24.628], [8.087, 0.879, 23.113], [9.832, 2.291, 22.629], [4.585, 0.879, 23.116], [4.858, 4.859, 19.08], [8.019, 1.256, 20.861], [2.835, 7.537, 22.616], [1.086, 9.931, 24.633], [9.325, 9.619, 20.082], [8.089, 9.935, 24.634], [9.836, 5.009, 22.813], [6.337, 8.788, 24.205], [6.335, 10.264, 22.824], [1.088, 6.124, 23.096], [9.393, 6.864, 18.759], [9.517, 8.681, 15.356], [4.583, 9.934, 24.639], [1.105, 1.136, 20.948], [9.841, 7.537, 22.613], [2.837, 3.542, 24.214], [6.336, 3.545, 24.209], [8.084, 2.249, 24.585], [2.848, 7.274, 20.457], [9.834, 3.543, 24.211], [9.838, 10.263, 22.817], [7.024, 9.86, 17.11], [10.474, 2.36, 14.045], [6.278, 7.444, 20.512], [4.587, 2.247, 24.589], [1.515, 10.132, 16.049], [8.404, 10.33, 15.725], [1.086, 0.878, 23.111], [8.313, 5.247, 19.217], [1.095, 6.392, 20.906], [1.086, 7.488, 24.572], [10.285, 7.838, 20.204], [1.086, 4.687, 24.629], [3.401, 6.687, 16.739], [4.55, 0.809, 21.059], [6.696, 3.922, 19.638], [6.336, 5.01, 22.808], [8.089, 7.495, 24.567], [6.331, 2.29, 22.629], [2.838, 5.007, 22.815], [5.157, 9.644, 18.346], [8.087, 6.128, 23.094], [4.388, 8.631, 19.982], [4.588, 4.691, 24.63], [6.381, 6.301, 18.88], [2.836, 8.786, 24.204], [9.482, 4.033, 20.251], [9.878, 2.173, 20.42], [1.082, 2.244, 24.586], [4.616, 6.145, 20.925], [8.841, 1.747, 18.561], [9.356, 1.594, 15.744], [6.338, 7.54, 22.615], [1.735, 8.954, 20.692], [6.227, 0.918, 18.85], [1.564, 7.212, 16.07], [4.309, 3.08, 19.626], [0.825, 3.144, 15.869], [4.59, 7.494, 24.567], [9.592, 3.924, 13.696], [5.995, 2.155, 20.392], [2.836, 10.262, 22.82], [9.177, 4.375, 17.45], [3.441, 0.197, 18.535], [4.586, 6.126, 23.094], [2.755, 0.136, 20.408], [5.451, 2.762, 15.22], [4.29, 0.446, 14.75], [1.988, 2.071, 13.443], [3.137, 2.03, 16.722], [0.979, 8.371, 18.485], [9.542, 5.872, 15.075], [9.5, 10.006, 17.515], [7.05, 5.447, 16.044], [10.071, 2.781, 17.262], [5.629, 8.554, 14.284], [6.887, 0.504, 14.547], [0.534, 8.805, 16.741], [4.458, 4.714, 17.054], [2.323, 9.949, 13.211], [0.762, 2.483, 18.618], [4.446, 8.325, 16.955], [8.145, 10.434, 18.902], [3.212, 6.226, 18.717], [4.417, 6.207, 15.02], [8.037, 6.479, 20.951], [6.832, 9.078, 19.559], [5.648, 4.739, 15.269]]}, "structure_after_r2SCAN": {"cell_angstrom": [10.5, 10.5, 30.0], "elements": "O O Si O Si O Si O O O O Si O Si O O Si O O O O O O Si O O O O Si O O O Si Si Si O O Si O O Si O Si O O Si Si O O Si O Si Si O Si Si O O O O O O O O O O O Si O O Si Si Hf O O Hf O Hf Hf O O O O O O Hf O Hf O O O O O Hf Hf O Hf Hf O O Hf Hf O O Hf Hf Hf O O Hf O Hf O O O O O O Hf Hf O O O Hf O Hf O O O O O O O O O O O O Hf O O O Hf Hf O O O Ba O Ba O O Nb Ba O Nb O Ba O O Nb O O O O Nb", "tags": "1110001100010010101011111100111101111010010011000101000010111001101101012222221122122222112122221221112112112121112222121212112111211111211211211111111111111111111111", "positions_angstrom": [[7.032, 2.71, 10.543], [3.185, 5.732, 9.913], [0.467, 6.23, 10.959], [10.055, 2.446, 9.158], [4.059, 4.326, 6.207], [10.076, 6.903, 7.999], [3.188, 5.935, 11.537], [9.603, 0.802, 13.032], [9.13, 8.247, 6.121], [6.52, 6.773, 7.962], [8.006, 0.011, 6.053], [4.275, 8.698, 10.853], [5.602, 4.932, 6.142], [1.937, 6.441, 5.9], [0.981, 7.416, 9.966], [5.473, 0.71, 6.79], [6.263, 5.676, 12.046], [7.048, 4.171, 8.194], [7.141, 7.057, 12.337], [9.766, 10.467, 7.906], [9.347, 0.373, 10.362], [5.514, 8.03, 10.022], [3.437, 9.664, 9.789], [3.638, 0.761, 9.619], [4.814, 3.651, 9.652], [9.669, 6.722, 11.792], [3.003, 5.303, 5.362], [2.064, 6.485, 7.525], [8.753, 0.121, 11.832], [6.556, 4.712, 13.282], [2.017, 3.423, 9.347], [4.715, 5.979, 12.111], [3.913, 1.186, 6.634], [8.402, 7.664, 11.504], [6.415, 3.928, 9.678], [4.739, 9.525, 12.147], [1.588, 5.946, 12.093], [9.46, 9.825, 6.416], [6.745, 5.245, 10.569], [7.665, 1.368, 8.247], [1.809, 9.397, 6.157], [8.12, 7.836, 9.933], [6.841, 5.403, 7.139], [6.835, 9.361, 8.166], [8.769, 9.044, 12.248], [0.53, 3.411, 9.977], [6.793, 7.977, 9.021], [0.389, 10.054, 5.632], [3.007, 0.001, 5.924], [6.135, 1.51, 11.206], [3.948, 2.685, 5.915], [3.382, 4.304, 9.232], [1.074, 7.456, 8.36], [0.328, 6.162, 5.595], [9.141, 1.09, 8.922], [9.542, 6.713, 6.473], [5.208, 1.011, 9.97], [3.537, 4.511, 7.688], [7.186, 0.381, 11.635], [5.415, 1.957, 12.592], [10.508, 4.928, 10.102], [3.166, 1.264, 8.079], [1.465, 8.93, 7.72], [0.78, 2.83, 11.497], [3.181, 7.666, 11.465], [2.218, 7.992, 5.395], [3.173, 4.075, 11.83], [5.707, 1.548, 14.179], [8.254, 5.712, 6.359], [2.872, 1.451, 10.903], [6.946, 0.243, 7.296], [2.421, 2.68, 11.905], [10.053, 9.135, 23.733], [3.049, 2.638, 22.164], [8.298, 5.042, 24.16], [8.302, 1.228, 22.644], [10.048, 2.64, 22.161], [4.8, 1.228, 22.648], [5.014, 5.164, 18.772], [8.253, 1.579, 20.414], [3.05, 7.886, 22.148], [1.301, 10.28, 24.165], [9.512, 9.86, 19.661], [8.304, 10.284, 24.165], [10.052, 5.358, 22.345], [6.552, 9.137, 23.737], [6.55, 10.613, 22.355], [1.303, 6.474, 22.628], [9.558, 7.209, 18.205], [9.842, 8.854, 15.054], [4.798, 10.283, 24.17], [1.303, 1.536, 20.481], [10.056, 7.886, 22.145], [3.052, 3.891, 23.746], [6.551, 3.894, 23.741], [8.299, 2.598, 24.117], [2.945, 7.697, 19.934], [10.05, 3.892, 23.743], [10.053, 10.612, 22.349], [7.348, 10.08, 16.716], [10.543, 2.601, 13.701], [6.43, 7.809, 20.059], [4.802, 2.596, 24.121], [1.764, 10.31, 15.878], [8.757, 10.551, 15.312], [1.301, 1.227, 22.643], [8.448, 5.596, 18.688], [1.272, 6.719, 20.484], [1.301, 7.838, 24.103], [10.315, 8.026, 19.845], [1.302, 5.036, 24.161], [3.622, 6.926, 16.373], [4.821, 1.09, 20.6], [6.889, 4.221, 19.138], [6.551, 5.359, 22.34], [8.304, 7.844, 24.099], [6.546, 2.639, 22.16], [3.053, 5.356, 22.347], [5.352, 9.998, 17.891], [8.302, 6.477, 22.626], [4.6, 8.936, 19.484], [4.803, 5.04, 24.161], [6.545, 6.625, 18.473], [3.051, 9.135, 23.735], [9.621, 4.407, 19.771], [10.083, 2.564, 19.99], [1.297, 2.593, 24.118], [4.778, 6.515, 20.482], [9.117, 2.025, 18.142], [9.603, 1.849, 15.448], [6.553, 7.889, 22.147], [1.93, 9.39, 20.305], [6.475, 1.253, 18.36], [1.823, 7.468, 15.668], [4.503, 3.4, 19.354], [0.91, 3.577, 15.404], [4.805, 7.843, 24.099], [9.567, 4.097, 13.32], [6.235, 2.455, 19.935], [3.051, 10.611, 22.352], [9.319, 4.7, 17.01], [3.658, 0.554, 18.119], [4.802, 6.475, 22.626], [2.96, 0.537, 19.994], [5.663, 2.928, 15.081], [4.55, 0.577, 14.747], [2.135, 2.086, 13.39], [3.228, 2.35, 16.326], [1.349, 8.406, 18.224], [9.886, 6.089, 14.709], [9.794, 10.262, 17.148], [7.291, 5.763, 15.719], [10.264, 3.13, 16.873], [5.98, 8.73, 14.204], [7.12, 0.734, 14.303], [0.768, 8.978, 16.53], [4.641, 4.936, 16.746], [2.49, 9.954, 13.319], [1.017, 2.903, 18.171], [4.661, 8.57, 16.575], [8.372, 10.714, 18.466], [3.379, 6.477, 18.312], [4.69, 6.408, 14.709], [8.328, 6.916, 20.442], [7.002, 9.438, 19.143], [5.88, 4.93, 15.086]]}, "run_times": ["melt and quench of 2 cells with the learned potential PET-MAD, 64 runs (166 atoms): 2,887 to 5,037 s each on 4 vCPUs (AMD EPYC, Intel Xeon).", "r²SCAN relaxation, 128 runs (166 atoms): 111 to 1,310 s each on 16 vCPUs (AMD EPYC, Intel Xeon).", "HSE06 single point, 4 runs (166 atoms): 377 to 458 s each on 16 vCPUs (AMD EPYC)."]}